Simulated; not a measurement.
{"formula": "GdNi3", "space_group": "R-3m", "property": "Mössbauer parameters", "of": {"nucleus": "155Gd"}, "method": {"name": "r²SCAN", "program": "dft", "known_error": "In our tests its isomer shifts missed 17 measured ones by 0.02 mm/s on average, of a range of 0.7."}, "notes": ["The parameters are for atoms at rest. Velocities are for the γ ray of 86.5 keV. The coupling is eQVzz, for the ground level's tabulated quadrupole moment Q of +1270 mb (Stone, IAEA, INDC(NDS)-0833, 2021). A site's number counts its element's sites in the structure's order.", "The isomer shift is against a source in SmPd₃, from the density at the nucleus by a straight line that is fitted to the measured shifts of 17 sites. Thirteen of those sites are in closely related silicides, and none is in an oxide. In our tests on three metals, Vzz was 0.4 to 1.6 times the measured one.", "Spin–orbit coupling is left out, which can move the gradients at and beside Gd. In our tests it moved some heavy elements' by next to nothing, and Bi's in Bi₂Se₃ by over half.", "The gradients are those of the magnetic state, whose order, uneven filling of the orbitals or slight distortion can give a site a gradient or an asymmetry that the structure's symmetry forbids.", "The remaining notes are on the crystal's structure and ground state.", "r²SCAN can give a metal moments that are too large, or that the real one lacks, and can choose the wrong order."], "structure": {"cell": {"a": 4.949, "c": 24.212}, "sites": [["Gd", "3a", 0, 0, 0], ["Gd", "6c", 0, 0, 0.1384], ["Ni", "3b", 0, 0, 0.5], ["Ni", "6c", 0, 0, 0.3331], ["Ni", "18h", 0.1663, 0.8337, 0.2524]], "relaxed_in": "r²SCAN", "starting_structure": "a measured one from the Crystallography Open Database"}, "values": {"sites": {"Gd1": {"isomer_shift_mm_per_s": 0.19, "quadrupole_coupling_mm_per_s": 6.79, "Vzz_1e21_V_per_m2": 15.4, "asymmetry": 0, "Vzz_axis": "along c"}, "Gd2": {"isomer_shift_mm_per_s": 0.04, "quadrupole_coupling_mm_per_s": -0.32, "Vzz_1e21_V_per_m2": -0.72, "asymmetry": 0, "Vzz_axis": "along c"}}, "mean_isomer_shift_mm_per_s": 0.09}, "ground_state": {"method": "r²SCAN", "program": "dft", "energy_above_hull_meV_per_atom": 0, "magnetic_order": "ferrimagnetic"}, "notes_on_the_results": {"notes": ["No hyperfine field is given, since in our tests at Eu and Gd its contact part was 3 to 8 times the whole measured field."]}, "run_times": {"this_property": ["r²SCAN single point with electric field gradients, 2 runs (12 atoms, spin-polarised): 41 s (500 k-points) and 90 s (1,323 k-points) on 16 vCPUs (AMD EPYC)."]}}